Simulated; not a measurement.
{"fragment": "Ir(EtCp)(chd)", "formula": "IrC13H17", "covered_by": "NH*, 14 in the cell, or 7.7 a nm²", "abbreviations": {"EtCp": "ethylcyclopentadienyl, C7H9", "chd": "1,3-cyclohexadiene, C6H8"}, "face": "Ir(211)", "about": "Part of a network of reactions for the thermal atomic layer deposition of Ir on itself. The slab was cut from the crystal at rev-vdW-DF2's lattice (a = 3.859 Å), and is 8.5 Å thick, with its lowest 50% of atoms held. It has (111) terraces three atoms wide, between (100) steps. In rev-vdW-DF2's tests of this slab with Cl, CO and an adatom, a finer k-mesh than the energies' moved an energy of adsorption by up to 0.008 eV (0.4%), a wider cell (where the site was the same) by 0.009 eV (0.5%), and more held layers by 0.02 eV (1.2%), where the percentages are of those energies' mean size.", "method": "Plane-wave PAW DFT in our DFT code. rev-vdW-DF2 made the structures and vibrations, from starts that learned potentials proposed, and r²SCAN+rVV10, optB88-vdW and RPBE are single points on those structures. optB88-vdW is close kin to rev-vdW-DF2, so their agreement shows little. RPBE has no dispersion, so it binds large fragments too weakly, to the slab and to each other. A star marks what is adsorbed. Energies are electronic, with no zero-point energy unless they say so. PET-MAD ran with D3 dispersion. The slab is Ir120, with its lowest 60 atoms held, in a cell of 1.82 nm² by 27.5 Å, with a dipole correction. Its k-mesh is 2×2 shifted for structures and 2×2 shifted for energies, which are extrapolated from a Gaussian smearing of 0.2 eV. Each energy had a search for lower electronic states. rev-vdW-DF2's also tested for a magnet, and the other methods have spin only where it found one. In a bond or a structure the slab's atoms are marked (s) and the layer's (l), and z is from the slab's highest atom under the layer alone. Atoms count as bonded within 1.22 times the sum of their covalent radii plus 0.1 Å, and hollows of different stacking aren't told apart. Wavenumbers are with the slab held still, so by the reduced mass the stretch of a bond to one of its atoms is too low, by up to about half where that atom is much the lighter. The layer is held still too, so the stretch of a heavy atom's bond to one of its light atoms can be several times too low. The layer's copies are spectators, and whatever the equation names is added to them. Every structure has that same count, which stay whole on the slab but are arranged anew, and its energy is taken against the layer alone, as its own search arranged it, which needn't be the lowest way. What is added can squeeze the spectators into the rest of a small cell, which can cost more than on a wide face at this coverage. Only a metal atom that is added, bare or in a complex, may bond to spectators, and not if one of its ligands is their like. Any other bond to one counts as another species, and so as another step. Whether such a layer would form, or last at a process's temperature, isn't tested here.", "the_layer_alone_in_rev-vdW-DF2": {"copies_by_their_bonds": {"N to 2 Ir": 7, "N to 3 Ir": 7}}, "known_errors": ["Against 9 binding energies of H, O and small molecules on Ru, Rh and Ir, derived from measurements, the mean absolute error was 0.33 eV (29% of the mean size) in rev-vdW-DF2, 0.49 (43%) in r²SCAN+rVV10, 0.33 (29%) in optB88-vdW and 0.29 (25%) in RPBE. In rev-vdW-DF2, all of them were too strong. RPBE's error is mostly that of NH₃ and two alkanes, which it binds too weakly or not at all. In rev-vdW-DF2, 7 differences between them of over 0.2 eV (0.61 on average) were 25% off, and 100% had the right sign. So rev-vdW-DF2 missed our pass mark (0.2 eV and 25%, with differences under 50% off and 85% right in sign). Trends between faces are barely tested. No measured case had a halogen, a precursor or a large ligand, or was on Mo or a compound.", "In all 26 whole reactions that were checked against tabulated enthalpies (of metal halides, carbonyls and RuO₄), all four methods put the way from the gaseous precursor to the film too far uphill, by a mean 1.6 to 1.9 eV a molecule (47% to 57% of the mean size). Their spread doesn't show this error, and how it's shared among the steps is unknown.", "That check is of clean faces. Among spectators only two values were checked, water's binding among O on Ru and CO's barrier to burning among O on Rh (with 0.44 of a layer, against the measured 0.5), and the mean absolute error was 0.18 eV (20% of the mean size) in rev-vdW-DF2, 0.33 (37%) in r²SCAN+rVV10, 0.18 (21%) in optB88-vdW and 0.27 (30%) in RPBE. These are too few for a pass.", "A lower arrangement may exist. A fragment that is no step's reactant has seldom had such a start.", "Of 161 random states and tops on covered faces, a search twice as long from another seed found one lower by over 0.1 eV for 29 (18%), by 1.12 eV at most, and only a higher one for 25. It found one for 1 of the 2 that had none.", "In 14 random cases with no spin in the narrower cells, VASP's r²SCAN+rVV10 gave the saddles' heights over their two ends within 0.008 eV of this program's on average (1.0% of their mean size), and 0.04 eV at worst."], "search": "The learned potential PET-MAD relaxed 56 starts, and then 32 changes to the lowest. The starts brought the free molecule down onto the layer or into a hole in it, or took its poses from the clean face, so a lower form may lie behind a barrier. Some were set aside, as two spectators came within bonding distance (4 starts). Another learned potential relaxed the lowest again. DFT relaxed 4 of the proposed structures.", "reaction": "Ir(EtCp)(chd)(g) → Ir(EtCp)(chd)*", "its_energy_eV": {"covered": {"rev-vdW-DF2": -1.94, "r²SCAN+rVV10": -2.68, "optB88-vdW": -1.82, "RPBE": 2.04, "range": "4.72 eV, 223% of their mean size (0.86 eV without RPBE)", "signs": "differ, but only by RPBE's"}, "clean": {"rev-vdW-DF2": -4.97, "r²SCAN+rVV10": -5.69, "optB88-vdW": -4.84, "RPBE": -1.91}}, "rise_from_the_clean_face_eV": {"rev-vdW-DF2": 3.03, "r²SCAN+rVV10": 3.01, "optB88-vdW": 3.01, "RPBE": 3.95, "range": "0.94 eV, 29% of their mean size (0.02 eV without RPBE)", "signs": "agree"}, "entrance": "PET-MAD pressed the molecule through the layer onto the slab and lifted it off in several ways, and DFT relaxed only the highest point of the lowest one or two, with the height of its centre held and springs that keep its bonds from stretching far, which can raise it. A point whose layer then moved by over 0.8 Å is passed over, so the easiest way in may be lower. It lay 4.3 Å from the slab, and at -0.18 eV against the free molecule in rev-vdW-DF2. So no clear barrier over the gas was seen, but the potential may hide one further in. The layer moved by up to 0.6 Å in that relaxation, so a point further in may lie higher.", "in_rev-vdW-DF2": {"bonded": "Ir to 5 Ir; C to 1 Ir (×6)", "bonded_on_the_clean_face": "Ir to 5 Ir; C to 1 Ir (×5)", "bonds_to_the_slab_Å": {"Ir1–Ir(s)": [2.62, 2.69, 2.73, 2.81, 2.87], "C9–Ir(s)": [2.2], "C10–Ir(s)": [2.23], "C14–Ir(s)": [2.11], "C16–Ir(s)": [2.14], "C18–Ir(s)": [2.18], "C30–Ir(s)": [2.18]}, "own_bonds_Å": {"C2–C6": 1.53, "C6–C9": 1.51, "C9–C10": 1.44, "Ir1–C12": 2.19, "C10–C12": 1.52, "C12–C14": 1.52, "C9–C16": 1.5, "C14–C16": 1.54, "Ir1–C20": 2.16, "C18–C20": 1.47, "Ir1–C22": 2.17, "C20–C22": 1.42, "C22–C24": 1.51, "C24–C27": 1.54, "C18–C30": 1.44, "C27–C30": 1.52}, "bader_charge_e": -0.4, "bader_charges_e": {"Ir1": 0.25, "C2": 0.01, "C6": 0.06, "C9": -0.09, "C10": -0.09, "C12": -0.09, "C14": -0.09, "C16": -0.09, "C18": -0.09, "C20": -0.07, "C22": -0.08, "C24": 0.05, "C27": 0.04, "C30": -0.09}, "work_function_eV": {"the_layer_alone": 3.64, "with_it": 3.6}, "wavenumbers_cm-1": "74 87 91 105 117 122 126 147 168 193 213 227 236 279 287 337 356 393 407 421 445 467 515 538 552 576 635 652 728 742 761 805 806 830 837 861 867 879 893 905 911 944 964 970 979 985 993 1021 1036 1042 1065 1075 1104 1119 1139 1170 1178 1184 1218 1219 1239 1265 1281 1298 1316 1321 1354 1355 1365 1392 1410 1416 1427 1434 1443 1456 2813 2870 2872 2898 2918 2919 2926 2934 2980 2991 2998 2999 3002 3019 3042 3050 3088", "to_the_nearest_spectators_Å": ["H4–H(l) 2.05", "H21–H(l) 2.18", "H19–N(l) 2.21"], "structure_Å": "Ir1 0.00 0.00 0.74; C2 6.50 -1.49 2.90; H3 7.29 -1.00 3.49; H4 6.85 -1.63 1.86; H5 6.37 -2.50 3.32; C6 5.20 -0.69 2.95; H7 5.41 0.39 2.80; H8 4.78 -0.76 3.97; C9 4.11 -1.08 1.98; C10 2.98 -0.21 1.76; H11 2.97 0.79 2.18; C12 1.70 -1.02 1.67; H13 1.37 -1.21 2.71; C14 2.23 -2.35 1.16; H15 1.61 -3.23 1.38; C16 3.68 -2.47 1.67; H17 3.85 -3.23 2.46; C18 -1.98 1.97 1.86; H19 -2.22 3.03 1.95; C20 -0.57 1.64 2.04; H21 0.15 2.46 1.90; C22 -0.22 0.52 2.84; H23 0.75 0.55 3.33; C24 -1.29 -0.17 3.66; H25 -1.35 0.38 4.62; H26 -0.98 -1.20 3.92; C27 -2.69 -0.21 3.01; H28 -2.77 -1.14 2.43; H29 -3.45 -0.27 3.80; C30 -3.00 1.00 2.14; H31 -4.01 1.41 2.28; Ir(s) -0.50 1.42 -1.64; Ir(s) 0.03 -1.23 -1.65; Ir(s) 1.90 0.56 -0.96; Ir(s) -2.58 1.01 -0.01; Ir(s) -2.04 -1.64 -0.03; Ir(s) 4.22 -0.34 -0.09; Ir(s) 2.48 -2.17 -0.93; Ir(s) 4.86 -2.95 -0.04; H(l) 7.37 0.19 1.07; H(l) 2.15 3.32 1.86; N(l) -2.67 5.05 1.18"}, "notes": ["Ir(EtCp)(chd)* is bound differently on the clean face (Ir to 5 Ir; C to 1 Ir (×5)), so the two faces' values are of unlike states."], "doubts": ["Some of these results are doubtful; see the notes after them."], "notes_on_the_results": {"doubts": ["Ir(EtCp)(chd)* has a ring that lies on the surface, and holds its Ir by only one carbon, so it's well on the way to splitting.", "Ir(EtCp)(chd)* on the clean face has a ring that lies on the slab, and holds its Ir by only one carbon, so it's well on the way to splitting."]}, "run_times": ["a search for a fragment's layers with the learned potential PET-MAD (200 atoms): 4,865 s on 16 vCPUs (AMD EPYC).", "anneals by molecular dynamics, and relaxations with a learned potential, and not DFT (148 atoms): 34 s on one shared H100.", "relaxations with a learned potential, and not DFT, 2 runs (148 to 179 atoms): 1 to 2 s each on one shared H100.", "rev-vdW-DF2 relaxation of a slab in our DFT code, 8 runs (148 to 179 atoms): 391 to 3,344 s each on 16 vCPUs (AMD EPYC, Intel Xeon).", "rev-vdW-DF2 single point on a slab in our DFT code, with a search for lower electronic states, 7 runs (148 to 179 atoms): 125 to 1,854 s each on 16 vCPUs (AMD EPYC, Intel Xeon).", "a search for a fragment's poses with the learned potential PET-MAD (151 atoms): 2,101 s on 16 vCPUs (AMD EPYC).", "a search for a fragment's poses among spectators with the learned potential PET-MAD (179 atoms): 2,259 s on 16 vCPUs (AMD EPYC).", "r²SCAN+rVV10 single point on a slab in our DFT code, with a search for lower electronic states, 4 runs (148 to 179 atoms): 312 to 730 s each on 16 vCPUs (AMD EPYC, Intel Xeon).", "optB88-vdW single point on a slab in our DFT code, with a search for lower electronic states, 4 runs (148 to 179 atoms): 103 to 175 s each on 16 vCPUs (AMD EPYC, Intel Xeon).", "RPBE single point on a slab in our DFT code, with a search for lower electronic states, 4 runs (148 to 179 atoms): 74 to 311 s each on 16 vCPUs (AMD EPYC, Intel Xeon).", "rev-vdW-DF2 force constants of an adsorbate by finite differences in our DFT code, 6 runs (179 atoms): 1,407 to 4,041 s each on 16 vCPUs (AMD EPYC, Intel Xeon).", "rev-vdW-DF2 relaxation with a molecule's height held in our DFT code, with the learned potential PET-MAD choosing the steps (179 atoms): 738 s on 16 vCPUs (AMD EPYC)."]}